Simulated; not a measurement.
{"material": "CoSi₂ on Ga₂AsSb(001)", "family": "semiconductors under one contact", "design": {"semiconductor": "Ga2AsSb", "face": "(001)", "contact": "CoSi2"}, "name": "CoSi₂ on Ga₂AsSb(001)", "semiconductor": "Ga2AsSb", "semiconductor_face": "(001)", "contact": "CoSi2", "contact_structure": "fluorite type", "contact_space_group": "Fm-3m", "spin": "none, so any magnetic order is left out", "terminating_element": null, "segregated_element": null, "method": "Periodic cells of alternating semiconductor and contact, each with two interfaces and its own orientation of the contact, which takes the strain. The learned potential PET-MAD chose each cell's endings and arrangement. Our DFT code then relaxed all but the semiconductor's middle in r²SCAN (PAW, 480 eV). A barrier joins r²SCAN's Fermi level to the bulk's HSE06 band edges through the electrostatic potential in that middle, with spin–orbit coupling in the valence edge. It and the interface energy are means of the cell's two interfaces. The interface energy is against the bulk semiconductor and the strained contact, whose strain energy is the learned potential's, at the chemical potentials given, which are in the middle of any range that is left free, and against the pure element for any added atoms. That with no reservoir has each cell at the potentials that favour it least, of those that the two crystals allow with the difference between the two mixed elements held as given. A relaxation has settled once its forces are under 0.12 eV/Å and the next step promises under 0.03 eV, or once they are under 0.35 eV/Å and two steps have gained under 0.03 eV.", "check_against_measurements": {"summary": "The calculated electron barriers were compared with 84 published values, for cleanly laid metals and a few silicides on 16 semiconductors, and their difference between two semiconductors under one contact was 0.42 eV off (root mean square), or 0.38 eV without two partly finished cases. Diamond, SiC, GaN and ZnO were then set aside, as their barriers had been 0.6 to 1.2 eV off in separate checks of changing the contact, and on the other eleven it was 0.30 eV off, against 0.58 eV for predicting none, with barriers that were 0.16 eV too low on average, and nearly 0.4 eV on ZnS, ZnTe and CdTe. The difference between two contacts on one III–V crystal was worse than predicting none, and so was that between two nitrides or other such compounds on Si or Ge. On Ge, counting a later comparison, six of the seven contacts that were calculated under 0.35 eV measure 0.49 to 0.60. The ordered alloys, InAs, GaSb, AlSb, AlP, BP, BAs, BeTe, CdSe, the polar faces of CdS, compound contacts on any of these but Si and Ge, hole barriers, interface energies and the effect of changing the face are unchecked.", "properties": {"electron barrier": {"bar": "missed, with an error in a change of 0.42 eV, against a bar of 0.40 and 1.50 for predicting no change, once two partly finished cases are counted", "least_change_taken_as_resolved": "0.45 eV"}}, "failed": {"a barrier's change between two contacts on one III–V crystal": "an error in a change of 0.22 eV, against a bar of 0.40 and 0.17 for predicting no change", "a barrier's change between two nitrides or other such compounds on Si or Ge": "an error in a change of 0.36 eV, against a bar of 0.40 and 0.26 for predicting no change"}}, "notes": ["with one cell, the barrier is that of the arrangement found, and another search could give a different one", "arsenic's chemical potential is against its layers as r²SCAN relaxed them, which lie much further apart than in grey arsenic", "every interface is clean and at 0 K; the search lets the outer 3 to 4 Å of each crystal mix, which for a reactive metal can take up most or all of the contact, as that may be only 11 Å thick", "the search is short and can miss the lowest arrangement, and the barriers have no image lowering or band bending", "the k-mesh is shifted to leave out the zone's centre, so states at a band's very edge aren't sampled; a negative barrier means that the Fermi level lies in the band, and its size is rough", "VASP supplied the band edges' small steps from the k-mesh to the true extrema, and the spin–orbit shift", "the two mixed elements' chemical potentials differ as the energies of formation of GaAs and GaSb do, or as nearly as the contact allows", "Ga₂AsSb is an ordered crystal, which stands for the alloy with equal parts", "a parent compound's calculated gap is 0.2 to 0.4 eV too narrow, so this crystal's is probably narrower than the real alloy's"], "caution": "Some of these results are doubtful; see the notes after them.", "electron_barrier_eV": 0.16, "hole_barrier_eV": 0.25, "hse06_band_gap_eV": 0.41, "interface_energy_J_per_m2": 1.74, "interface_energy_with_no_reservoir_J_per_m2": 2.31, "values_are": "means over the cells", "cells_without_a_result": 0, "barrier_standard_error_eV": 0.14, "barrier_standard_error_is": "from the 0.14 eV by which such a contact's cells usually scatter", "chemical_potentials_against_the_elements_eV": {"Ga": -0.2, "As": -0.63, "Sb": -0.2, "Co": -0.62, "Si": -0.31}, "cells": [{"contact_face": "(100)", "contact_strains_percent": [-0.6, -0.6], "area_angstrom2": 69.7, "formula": "As15Co32Ga34Sb16Si50", "electron_barrier_eV": 0.16, "hole_barrier_eV": 0.25, "interface_energy_J_per_m2": 1.74, "rough_electron_barriers_at_the_semiconductors_upper_and_lower_faces_from_the_field_in_its_middle_eV": [0.29, 0.03], "k_mesh": [4, 4, 1], "largest_force_eV_per_angstrom": 0.109, "relaxation_settled": true, "thickest_mixed_layer_angstrom": 0.0, "contact_atoms": 82, "contact_atoms_over_3.6_angstrom_from_the_semiconductors": 52, "structure_from_the_learned_potential": {"lattice_angstrom": [[8.351, 0.0, 0.0], [0.0, 8.351, 0.0], [-1.423, 2.894, 37.563]], "species": ["Co", "Co", "Co", "Co", "Co", "Si", "Si", "Si", "Si", "Si", "Si", "Si", "Si", "Si", "Si", "Co", "Co", "Co", "Co", "Co", "Co", "Co", "Ga", "Ga", "Ga", "Sb", "Sb", "Sb", "Sb", "Ga", "Ga", "Ga", "Ga", "As", "As", "As", "As", "Ga", "Ga", "Ga", "Ga", "Sb", "Sb", "Sb", "Sb", "Ga", "Ga", "Ga", "Ga", "As", "As", "As", "As", "Ga", "Ga", "Ga", "Ga", "Sb", "Sb", "Sb", "Sb", "Ga", "Ga", "Ga", "Ga", "As", "As", "As", "As", "Ga", "Ga", "Ga", "Ga", "Sb", "Sb", "Sb", "Sb", "Ga", "Ga", "Ga", "Ga", "Ga", "Ga", "As", "Ga", "As", "As", "Co", "Co", "Co", "Co", "Co", "Si", "Si", "Si", "Si", "Si", "Si", "Si", "Si", "Si", "Si", "Co", "Co", "Co", "Co", "Co", "Si", "Si", "Si", "Si", "Si", "Si", "Si", "Si", "Si", "Si", "Co", "Co", "Co", "Co", "Co", "Si", "Si", "Si", "Si", "Si", "Si", "Si", "Si", "Si", "Si", "Co", "Co", "Co", "Co", "Co", "Si", "Si", "Si", "Si", "Si", "Si", "Si", "Si", "Si", "Si"], "cartesian_positions_angstrom": [[1.359, 0.326, -15.103], [2.979, 5.297, -15.088], [8.065, 3.622, -15.077], [4.68, 1.999, -15.044], [6.351, 6.989, -15.046], [4.601, 6.177, -13.811], [7.213, 5.247, -13.783], [6.438, 2.841, -13.754], [8.073, 7.89, -13.76], [2.96, 1.099, -13.741], [2.177, 6.988, -13.755], [5.566, 0.318, -13.739], [3.783, 3.72, -13.718], [1.335, 4.442, -13.698], [0.551, 1.979, -13.687], [4.675, 2.042, -12.521], [0.476, 6.177, -12.493], [5.492, 4.542, -12.483], [7.206, 1.163, -12.433], [6.374, 6.886, -12.444], [3.903, 7.842, -12.423], [2.214, 2.744, -12.224], [1.971, 4.836, -11.193], [1.906, 7.591, -11.18], [6.315, 2.949, -11.004], [4.482, 6.151, -10.498], [0.419, 1.982, -10.488], [7.752, 6.349, -10.269], [3.833, 2.026, -10.22], [8.252, 4.123, -8.781], [4.217, 8.225, -8.689], [0.112, 0.009, -8.652], [4.167, 4.143, -8.617], [6.312, 8.412, -7.32], [6.26, 4.167, -7.268], [2.152, -0.059, -7.263], [2.022, 4.203, -7.332], [6.275, 6.301, -5.921], [6.259, 2.094, -5.891], [2.079, 6.228, -5.887], [2.09, 2.1, -5.925], [8.351, 6.264, -4.326], [0.0, 2.088, -4.326], [4.176, 6.264, -4.326], [4.176, 2.088, -4.326], [0.0, 0.0, -2.748], [0.0, 4.176, -2.748], [4.176, 0.0, -2.748], [4.176, 4.176, -2.748], [6.264, 8.351, -1.374], [6.264, 4.176, -1.374], [2.088, 0.0, -1.374], [2.088, 4.176, -1.374], [6.264, 6.264, 0.0], [6.264, 2.088, 0.0], [2.088, 6.264, 0.0], [2.088, 2.088, 0.0], [8.351, 6.264, 1.579], [0.0, 2.088, 1.579], [4.176, 6.264, 1.579], [4.176, 2.088, 1.579], [0.0, 0.0, 3.158], [0.0, 4.176, 3.158], [4.176, 0.0, 3.158], [4.176, 4.176, 3.158], [6.264, 8.351, 4.531], [6.264, 4.176, 4.531], [2.088, 0.0, 4.531], [2.088, 4.176, 4.531], [6.281, 6.266, 5.931], [6.382, 2.09, 5.886], [1.971, 6.263, 5.924], [2.056, 2.096, 5.924], [4.252, 2.261, 7.357], [0.03, 1.704, 7.555], [4.108, 6.236, 7.421], [-0.056, 6.245, 7.67], [4.329, 0.099, 8.737], [-0.095, 3.904, 9.019], [4.116, 4.235, 9.142], [8.311, 6.962, 10.332], [2.744, 6.525, 10.519], [-0.018, 1.275, 10.425], [6.052, 0.01, 10.455], [1.973, 3.552, 10.479], [2.975, 1.152, 10.527], [6.206, 4.384, 10.598], [8.151, 3.324, 11.652], [1.524, 8.122, 11.721], [3.854, 4.741, 11.564], [6.418, 6.406, 11.755], [4.95, 1.679, 11.831], [1.625, 4.041, 12.981], [0.708, 1.553, 13.052], [2.466, 6.526, 13.101], [8.206, 7.321, 13.075], [3.24, 0.737, 13.083], [5.741, 8.251, 13.075], [7.416, 4.882, 13.201], [6.626, 2.42, 13.187], [4.147, 3.219, 13.253], [4.956, 5.704, 13.297], [0.822, 5.667, 14.396], [2.377, 2.406, 14.394], [7.436, 0.672, 14.414], [4.074, 7.426, 14.427], [5.793, 4.051, 14.607], [7.506, 4.889, 15.83], [4.065, 3.198, 15.824], [0.75, 1.532, 15.774], [5.768, 8.223, 15.793], [2.428, 6.554, 15.795], [3.239, 0.73, 15.785], [8.295, 7.365, 15.751], [4.922, 5.756, 15.846], [1.595, 4.035, 15.821], [6.624, 2.325, 15.826], [8.282, 3.186, 17.154], [4.912, 1.527, 17.136], [1.584, 8.22, 17.124], [6.627, 6.559, 17.129], [3.257, 4.889, 17.146], [4.946, 5.718, 18.478], [1.602, 4.031, 18.48], [6.595, 2.368, 18.472], [3.258, 0.693, 18.476], [8.28, 7.391, 18.476], [0.763, 1.527, 18.486], [5.769, 8.217, 18.468], [2.432, 6.559, 18.475], [7.441, 4.872, 18.475], [4.095, 3.205, 18.477], [5.757, 4.036, 19.818], [2.437, 2.363, 19.833], [7.422, 0.704, 19.821], [4.107, 7.38, 19.828], [0.766, 5.708, 19.801], [2.435, 6.535, 21.14], [7.449, 4.866, 21.122], [4.097, 3.214, 21.165], [0.752, 1.535, 21.14], [5.772, 8.213, 21.158], [6.594, 2.371, 21.152], [3.263, 0.692, 21.151], [8.271, 7.373, 21.114], [4.932, 5.703, 21.156], [1.617, 4.053, 21.139]]}, "structure_relaxed_in_r2scan": {"lattice_angstrom": [[8.351, 0.0, 0.0], [0.0, 8.351, 0.0], [-1.424, 2.906, 37.603]], "species": ["Co", "Co", "Co", "Co", "Co", "Si", "Si", "Si", "Si", "Si", "Si", "Si", "Si", "Si", "Si", "Co", "Co", "Co", "Co", "Co", "Co", "Co", "Ga", "Ga", "Ga", "Sb", "Sb", "Sb", "Sb", "Ga", "Ga", "Ga", "Ga", "As", "As", "As", "As", "Ga", "Ga", "Ga", "Ga", "Sb", "Sb", "Sb", "Sb", "Ga", "Ga", "Ga", "Ga", "As", "As", "As", "As", "Ga", "Ga", "Ga", "Ga", "Sb", "Sb", "Sb", "Sb", "Ga", "Ga", "Ga", "Ga", "As", "As", "As", "As", "Ga", "Ga", "Ga", "Ga", "Sb", "Sb", "Sb", "Sb", "Ga", "Ga", "Ga", "Ga", "Ga", "Ga", "As", "Ga", "As", "As", "Co", "Co", "Co", "Co", "Co", "Si", "Si", "Si", "Si", "Si", "Si", "Si", "Si", "Si", "Si", "Co", "Co", "Co", "Co", "Co", "Si", "Si", "Si", "Si", "Si", "Si", "Si", "Si", "Si", "Si", "Co", "Co", "Co", "Co", "Co", "Si", "Si", "Si", "Si", "Si", "Si", "Si", "Si", "Si", "Si", "Co", "Co", "Co", "Co", "Co", "Si", "Si", "Si", "Si", "Si", "Si", "Si", "Si", "Si", "Si"], "cartesian_positions_angstrom": [[1.361, 0.321, -15.123], [2.968, 5.283, -15.125], [8.058, 3.61, -15.095], [4.663, 1.983, -15.055], [6.356, 6.979, -15.039], [4.607, 6.162, -13.862], [7.198, 5.24, -13.809], [6.406, 2.829, -13.799], [8.058, 7.89, -13.791], [2.957, 1.079, -13.762], [2.169, 6.968, -13.814], [5.576, 0.308, -13.761], [3.777, 3.693, -13.766], [1.334, 4.445, -13.729], [0.547, 1.98, -13.718], [4.656, 2.009, -12.539], [0.451, 6.188, -12.496], [5.469, 4.513, -12.504], [7.198, 1.165, -12.448], [6.341, 6.862, -12.415], [3.892, 7.803, -12.458], [2.218, 2.765, -12.235], [1.992, 4.863, -11.206], [1.855, 7.685, -11.29], [6.306, 2.903, -11.04], [4.508, 6.219, -10.494], [0.421, 1.992, -10.49], [7.743, 6.357, -10.262], [3.816, 2.028, -10.228], [8.273, 4.129, -8.772], [4.233, 8.244, -8.666], [0.088, 0.027, -8.651], [4.194, 4.164, -8.66], [6.313, 8.417, -7.28], [6.265, 4.172, -7.261], [2.143, -0.062, -7.257], [2.044, 4.206, -7.338], [6.275, 6.296, -5.916], [6.256, 2.107, -5.879], [2.081, 6.228, -5.885], [2.095, 2.096, -5.934], [8.351, 6.264, -4.326], [0.0, 2.088, -4.326], [4.176, 6.264, -4.326], [4.176, 2.088, -4.326], [0.0, 0.0, -2.748], [0.0, 4.176, -2.748], [4.176, 0.0, -2.748], [4.176, 4.176, -2.748], [6.264, 8.351, -1.374], [6.264, 4.176, -1.374], [2.088, 0.0, -1.374], [2.088, 4.176, -1.374], [6.264, 6.264, 0.0], [6.264, 2.088, 0.0], [2.088, 6.264, 0.0], [2.088, 2.088, 0.0], [8.351, 6.264, 1.579], [0.0, 2.088, 1.579], [4.176, 6.264, 1.579], [4.176, 2.088, 1.579], [0.0, 0.0, 3.158], [0.0, 4.176, 3.158], [4.176, 0.0, 3.158], [4.176, 4.176, 3.158], [6.264, 8.351, 4.531], [6.264, 4.176, 4.531], [2.088, 0.0, 4.531], [2.088, 4.176, 4.531], [6.324, 6.266, 5.917], [6.371, 2.091, 5.895], [1.989, 6.259, 5.917], [2.028, 2.088, 5.933], [4.226, 2.24, 7.36], [0.003, 1.655, 7.58], [4.148, 6.239, 7.37], [-0.027, 6.303, 7.672], [4.318, 0.069, 8.764], [-0.105, 3.919, 8.982], [4.131, 4.254, 9.094], [8.351, 6.923, 10.368], [2.829, 6.62, 10.566], [-0.051, 1.287, 10.478], [6.06, -0.005, 10.464], [1.967, 3.61, 10.495], [2.979, 1.181, 10.536], [6.152, 4.275, 10.593], [8.159, 3.397, 11.634], [1.508, 8.157, 11.747], [3.835, 4.761, 11.536], [6.452, 6.331, 11.731], [4.959, 1.637, 11.837], [1.635, 4.052, 13.01], [0.708, 1.569, 13.085], [2.449, 6.546, 13.142], [8.202, 7.324, 13.095], [3.249, 0.728, 13.095], [5.75, 8.225, 13.079], [7.414, 4.889, 13.239], [6.632, 2.427, 13.187], [4.136, 3.212, 13.224], [4.95, 5.699, 13.269], [0.807, 5.681, 14.417], [2.386, 2.402, 14.399], [7.429, 0.685, 14.418], [4.091, 7.411, 14.423], [5.777, 4.052, 14.577], [7.484, 4.89, 15.837], [4.071, 3.193, 15.829], [0.754, 1.527, 15.779], [5.763, 8.226, 15.802], [2.431, 6.559, 15.808], [3.24, 0.725, 15.779], [8.29, 7.374, 15.762], [4.924, 5.745, 15.85], [1.598, 4.038, 15.822], [6.614, 2.337, 15.824], [8.28, 3.191, 17.144], [4.914, 1.523, 17.154], [1.591, 8.224, 17.133], [6.628, 6.56, 17.14], [3.261, 4.888, 17.153], [4.946, 5.716, 18.484], [1.595, 4.032, 18.481], [6.594, 2.364, 18.478], [3.26, 0.694, 18.493], [8.281, 7.395, 18.483], [0.757, 1.534, 18.495], [5.765, 8.213, 18.482], [2.429, 6.557, 18.485], [7.436, 4.869, 18.49], [4.092, 3.205, 18.483], [5.757, 4.035, 19.831], [2.438, 2.37, 19.835], [7.426, 0.703, 19.83], [4.108, 7.378, 19.834], [0.762, 5.713, 19.808], [2.428, 6.535, 21.147], [7.445, 4.868, 21.141], [4.094, 3.211, 21.18], [0.748, 1.542, 21.142], [5.769, 8.217, 21.175], [6.589, 2.365, 21.171], [3.261, 0.695, 21.161], [8.261, 7.369, 21.123], [4.923, 5.7, 21.163], [1.608, 4.054, 21.139]]}}], "notes_on_the_results": {"notes": ["at electron barriers under 0.19 eV the Fermi level is inside r²SCAN's own conduction band, whose electrons may hold the barrier up", "the search could add or remove atoms at the chemical potentials given, as if from a reservoir, and the interface energy includes what that gained; had the two crystals been their only source, with pure elements left over or the alloy's proportions shifted, the same cells would give 2.31 J/m², or less if those elements reacted in turn", "along (001) this ordered alloy is a stack of pure planes, and the search tried only three of each face's four endings, so which parent compound's layer meets the contact, and a surplus of up to a plane, may come from that limit or from only a slight preference"]}, "run_times": ["structure search with the learned potential PET-MAD (147 atoms): 815 s on 16 vCPUs (Intel Xeon).", "r²SCAN relaxation in our DFT code (147 atoms): 126 s on 16 vCPUs (AMD EPYC).", "r²SCAN single point in our DFT code (147 atoms): 1,040 s on 16 vCPUs (AMD EPYC)."]}